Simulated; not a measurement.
{"formula": "InIrSe3", "space_group": "P3", "property": "relaxed structure and formation energy", "method": {"name": "r²SCAN", "program": "dft", "known_error": "On compounds other than oxides and halides in our tests, it missed measured formation enthalpies by 0.06 eV per atom and volumes by 1.6% on average. Its competing phases and elements may have used any of our builds. Put on one zero, their energies agreed within 0.13 meV per atom in nine of ten, but about one magnetic run in fifty ended in another state."}, "notes": ["A learned potential took the relaxation's first steps, and DFT finished it. No distortion of lower symmetry was looked for, except any that an order of spins or orbitals brings, so the crystal may be unstable against one.", "The values with spin–orbit coupling rest on a further run, with no atom moved. All the others leave it out.", "The hull is built from a list of measured and predicted phases of these elements, in the same method. Most of those were relaxed by a learned potential and then loosely by DFT, which in a few left the potential's cell as it was.", "In our tests the cohesive energies of 22 transition metals missed by 0.4 eV per atom on average, and a compound carries its elements' errors in proportion.", "A label such as In1 counts that element's sites, in the structure's order.", "Our list of phases has no other structure of this formula, so none was compared."], "caution": "Some of these results are doubtful; see the notes after them.", "values": {"formation_energy_eV_per_atom": -0.452, "energy_above_hull_meV_per_atom": 81, "cohesive_energy_eV_per_atom": 3.87, "band_gap_eV": 0.33, "gap_is_direct": false, "least_direct_gap_eV": 0.8, "density_g_per_cm3": 7.56, "volume_Å3_per_atom": 23.89, "magnetic_order": "none", "formation_energy_with_spin_orbit_eV_per_atom": -0.449, "band_gap_with_spin_orbit_eV": 0.29, "least_direct_gap_with_spin_orbit_eV": 0.74, "dimensions_of_bonding": 3, "is_polar": true, "nearest_neighbours_Å": {"Ir–Se": 2.51, "In–Se": 2.7, "In–Ir": 2.8}, "neighbours": {"In1": "1 Ir at 2.80 Å and 6 Se (3 at 2.80 and 3 at 2.84 Å) [InSe₆ octahedron, angles 78 to 100°]", "In2": "6 Se (3 at 2.70 and 3 at 2.73 Å) [InSe₆ octahedron, angles 81 to 102°]", "Ir1": "6 Se (3 at 2.51 and 3 at 2.60 Å) and 1 In at 2.80 Å [IrSe₆ octahedron, angles 80 to 101°]", "Ir2": "6 Se (3 at 2.51 and 3 at 2.52 Å) [IrSe₆ octahedron, angles 82 to 99°]", "Se1": "2 Ir at 2.51 and 2.52 Å and 2 In at 2.73 and 2.80 Å", "Se2": "2 Ir at 2.51 and 2.60 Å and 2 In at 2.70 and 2.84 Å"}, "shortest_distances_of_other_pairs_Å": {"Ir–Ir": 3.86}, "lowest_mixture_of_other_formulas": [{"formula": "In2Se3", "space_group": "P6_1", "share_of_atoms": 0.5, "formation_energy_eV_per_atom": -0.692, "structure_is_from": "the Materials Project"}, {"formula": "IrSe2", "space_group": "Pnma", "share_of_atoms": 0.45, "formation_energy_eV_per_atom": -0.416, "structure_is_from": "the Materials Project"}, {"formula": "Ir", "share_of_atoms": 0.05}], "energy_above_that_mixture_meV_per_atom": 81}, "structure": {"cell": {"a": 6.663, "c": 6.213}, "sites": [["In", "1a", 0, 0, 0], ["In", "1b", "1/3", "2/3", 0.4931], ["Ir", "1a", 0, 0, 0.4503], ["Ir", "1c", "2/3", "1/3", 0.4937], ["Se", "3d", 0.3159, 0.2912, 0.6884], ["Se", "3d", 0.3597, 0.0226, 0.262]], "relaxed_in": "r²SCAN", "before_relaxation": {"source": "a calculated one from the Alexandria database", "space_group": "P3", "cell": {"a": 6.739, "c": 6.333}, "sites": [["In", "1a", 0, 0, 0], ["In", "1b", "1/3", "2/3", 0.493], ["Ir", "1a", 0, 0, 0.4504], ["Ir", "1c", "2/3", "1/3", 0.4952], ["Se", "3d", 0.3157, 0.2885, 0.6833], ["Se", "3d", 0.3589, 0.0243, 0.267]]}}, "notes_on_the_results": {"notes": ["With a gap as narrow as this crystal's, r²SCAN can put the wrong valley lowest, as it does in Ge.", "Through its 6 Se, In1 shares faces with 2 Ir, and corners with 6 In (In–Se–In 125 to 128°) and 6 Ir. Through its 6 Se, In2 shares edges with 6 Ir, and corners with 6 In (In–Se–In 125 to 128°). Through its 6 Se, Ir1 shares faces with 2 In, and edges with 3 In and 3 Ir. Through its 6 Se, Ir2 shares edges with 3 In and 3 Ir, and corners with 6 In.", "The formation energy is relative to tetragonal In, fcc Ir and trigonal Se.", "No moments survive from a start with parallel spins.", "The band gap is indirect, from M to Γ. The least direct gap lies at Γ.", "In r²SCAN, a gap as narrow as this crystal's is often half the real one, or less."]}, "run_times": {"relaxation_and_ground_state": ["The learned potential PET-MAD, first guess at the structure, which DFT may not use (10 atoms): 14 s on 4 vCPUs (Intel Xeon).", "r²SCAN single point, 6 runs (10 atoms): from 9 s (4×4×4 k-mesh, light settings) to 33 s (4×4×4 k-mesh, spin-polarised) on 4 vCPUs (Intel Xeon), summing to 2.4 min.", "r²SCAN relaxation (10 atoms, 96 k-points, 8 steps): 23 s on 16 vCPUs (Intel Xeon).", "r²SCAN single point with band energies (10 atoms, 5×5×5 k-mesh, bands at 116 k-points): 19 s on 16 vCPUs (Intel Xeon).", "r²SCAN single point with band energies (10 atoms, 5×5×5 k-mesh, bands at 14 k-points): 26 s on 4 vCPUs (Intel Xeon).", "r²SCAN+SOC single point with band energies (10 atoms, 4×4×4 k-mesh, bands at 9 k-points): 26 s on 16 vCPUs (Intel Xeon).", "Together these used 30 vCPU-minutes."]}}